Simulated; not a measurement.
{"formula": "TmRu2", "space_group": "P6_3/mmc", "property": "Bader charges", "method": {"name": "r²SCAN, with Bader's analysis of the density", "program": "our DFT code", "known_error": "In our tests on ten compounds of lanthanides with 4f in the core, our DFT code's charge on the lanthanide was 0.03 to 0.08 e higher than VASP's, and no other element's differed by more."}, "notes": ["A Bader charge is not an oxidation state: in a salt it's usually smaller, and in an alloy it also counts how the atoms share the space.", "Our own script averages the atoms' charges, and gives any maximum of the density on a bond between two like atoms of a non-metal or metalloid to those atoms.", "Electrons between the atoms, as in an electride, count as an atom's unless the density has a maximum there.", "The remaining notes are on the crystal's structure and ground state.", "Tm is calculated as trivalent, with its 4f electrons held in the core, so their moment and levels are left out. Its PAW file is pslibrary's, regenerated with an added f projector that was set by agreement with VASP."], "caution": "The crystal's structure or ground state is in some doubt; see the notes after the results.", "structure": {"cell": {"a": 5.182, "c": 8.835}, "sites": [["Tm", "4f", "1/3", "2/3", 0.0676], ["Ru", "2a", 0, 0, 0], ["Ru", "6h", 0.8289, 0.6578, 0.25]], "relaxed_in": "r²SCAN", "starting_structure": "a calculated one from the Materials Project"}, "values": {"mean_charges_e": {"Tm": 1.54, "Ru": -0.77}, "mean_basin_volumes_Å3": {"Tm": 14.3, "Ru": 18.5}}, "ground_state": {"method": "r²SCAN", "program": "our DFT code", "energy_above_hull_meV_per_atom": 0, "magnetic_order_without_4f_moments": "ferromagnetic", "kind_of_order_is_decided_in_this_method": false}, "notes_on_the_results": {"notes": ["The remaining notes are on the crystal's structure and ground state.", "Learned potentials relaxed some other structures of this formula and put them higher, and DFT didn't calculate them, so one may still be lower.", "DFT often gives a metal weak moments, outside its 4f shells, that the real one lacks, so this one's may not be real."]}, "run_times": {"this_property": ["Our DFT code, r²SCAN single point with Bader charges (12 atoms, 600 k-points, spin-polarised): 45 s on 16 vCPUs (AMD EPYC)."]}}